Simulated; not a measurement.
{"formula": "Y4Au3Ge", "space_group": "Pmm2", "property": "Mössbauer parameters", "of": {"nucleus": "197Au"}, "method": {"name": "r²SCAN", "program": "dft", "known_error": "Those of linear gold(I) were 11 to 38% too small, and those of square-planar gold(III) up to 1.9 mm/s off, most of all where the measured one is near zero."}, "notes": ["Spin–orbit coupling is left out, which can move the gradients at and beside Au. In our tests it moved some heavy elements' by next to nothing, and Bi's in Bi₂Se₃ by over half.", "Where the asymmetry is near 1, the signs and Vzz's axis say little.", "The line was fitted to shifts from −1.47 to +2.45 mm/s, so one outside that range may be further off."], "structure": {"cell": {"a": 3.921, "b": 4.404, "c": 11.031}, "sites": [["Y", "1a", 0, 0, 0], ["Y", "1b", 0, 0.5, 0.2743], ["Y", "1c", 0.5, 0, 0.4964], ["Y", "1d", 0.5, 0.5, 0.7767], ["Au", "1a", 0, 0, 0.7274], ["Au", "1b", 0, 0.5, 0.5479], ["Au", "1c", 0.5, 0, 0.2208], ["Ge", "1d", 0.5, 0.5, 0.052]], "relaxed_in": "r²SCAN", "starting_structure": "a calculated one from the Alexandria database"}, "values": {"sites": {"Au1": {"isomer_shift_mm_per_s": null, "quadrupole_splitting_mm_per_s": 2.37, "Vzz_1e21_V_per_m2": 20.1, "asymmetry": 0.83, "Vzz_axis": "along a"}, "Au2": {"isomer_shift_mm_per_s": null, "quadrupole_splitting_mm_per_s": 2.22, "Vzz_1e21_V_per_m2": 19.0, "asymmetry": 0.82, "Vzz_axis": "along a"}, "Au3": {"isomer_shift_mm_per_s": null, "quadrupole_splitting_mm_per_s": 1.87, "Vzz_1e21_V_per_m2": 17.0, "asymmetry": 0.49, "Vzz_axis": "along a"}}}, "ground_state": {"method": "r²SCAN", "program": "dft", "energy_above_hull_meV_per_atom": 22, "magnetic_order": "none"}, "notes_on_the_results": {"notes": ["The parameters are for atoms at rest. Velocities are for the γ ray of 77.3 keV. The splitting has the sign of eQVzz, for the ground level's tabulated quadrupole moment Q of +547 mb (Stone, IAEA, INDC(NDS)-0833, 2021). A site's number counts its element's sites in the structure's order.", "At Au1 the isomer shift comes out as +6.53 mm/s.", "At Au2 the isomer shift comes out as +6.52 mm/s.", "At Au3 the isomer shift comes out as +6.68 mm/s.", "By Löwdin's projections in the DFT code, Au1's d orbitals hold 9.57 electrons, and dxy + dx²−y² − (dxz + dyz)/2 − dz² is −0.02, with z along the axis of Vzz; Au2's d orbitals hold 9.57 electrons, and dxy + dx²−y² − (dxz + dyz)/2 − dz² is −0.01, with z along the axis of Vzz; Au3's d orbitals hold 9.55 electrons, and dxy + dx²−y² − (dxz + dyz)/2 − dz² is −0.02, with z along the axis of Vzz. These counts move charge from anions to cations, so they compare only between sites with like neighbours, and to about 0.03 electron. A positive imbalance makes Vzz more positive, but uneven p orbitals, which aren't counted, often outweigh it.", "The isomer shift is against a source in Pt, from the density at the nucleus by a straight line that is fitted to the measured shifts of 12 sites. It misses those by nearly a fifth of their range, so the shift isn't given as a value."]}, "run_times": {"this_property": ["r²SCAN single point with electric field gradients (8 atoms, 2,100 k-points): 2.5 min on 4 vCPUs (Intel Xeon).", "r²SCAN single point with electric field gradients on a coarser k-mesh as a check (8 atoms, 960 k-points): 2.2 min on 4 vCPUs (Intel Xeon).", "r²SCAN single point (8 atoms, 432 k-points): 43 s on 4 vCPUs (AMD EPYC).", "Together these used 22 vCPU-minutes."]}}